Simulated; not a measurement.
{"step": "CH2* → CH* + H*", "face": "Mo(111)", "about": "Part of a network of reactions for the thermal atomic layer deposition of Mo on itself. The slab was cut from the crystal at rev-vdW-DF2's lattice (a = 3.149 Å), and is 9.7 Å thick, with its lowest 50% of atoms held. In rev-vdW-DF2 its surface energy is 8% above that of the lowest face that was tried, (110). In rev-vdW-DF2's tests of this slab with Cl, CO and an adatom, a finer k-mesh than the energies' moved an energy of adsorption by up to 0.03 eV (1.5%), a wider cell (where the site was the same) by 0.010 eV (0.6%), and more held layers by 0.06 eV (3.7%), where the percentages are of those energies' mean size.", "method": "Plane-wave PAW DFT in our DFT code. rev-vdW-DF2 made the structures and vibrations, from starts that learned potentials proposed, and r²SCAN+rVV10, optB88-vdW and RPBE are single points on those structures. optB88-vdW is close kin to rev-vdW-DF2, so their agreement shows little, and RPBE has no dispersion, so it binds large fragments too weakly. A star marks what is adsorbed. Each fragment is alone in its cell on a clean face, where a film that grows is crowded and rough. Energies are electronic, with no zero-point energy unless they say so. The slab is Mo84, with its lowest 42 atoms held, in a cell of 1.20 nm² by 25 Å, with a dipole correction. Its k-mesh is 2×2 shifted for structures and 3×3 shifted for energies, which are extrapolated from a Gaussian smearing of 0.2 eV. Each energy had a search for lower electronic states. rev-vdW-DF2's also tested for a magnet, and the other methods have spin only where it found one. Wavenumbers are with the slab held still, so by the reduced mass the stretch of a bond to one of its atoms is too low, by up to about half where that atom is much the lighter. Reactants and products are each at their lowest found, and apart, from runs that aren't among those timed here. Atoms count as bonded within 1.22 times the sum of their covalent radii plus 0.1 Å, and hollows of different stacking aren't told apart.", "search": "The learned potential PET-MAD began 18 scans and 40 guesses with the bonds half made, and refined the lowest, which it also tried at 24 other places. Another learned potential climbed from 32 copies of the lowest tops. DFT tried 1 of the lowest paths, and a lower one may exist. Moves between sites and conformers are taken to be faster than the step. One calculator jumped between all these structures, which is the likely cause of any warning on its trajectory's energy.", "known_errors": ["Against 15 barriers of small molecules on Ru, Rh, Ir and NiAl, derived from measurements (three are those of functionals that match molecular beams, one of them RPBE), the mean absolute error was 0.41 eV (46% of the mean size) in rev-vdW-DF2, 0.50 (55%) in r²SCAN+rVV10, 0.35 (39%) in optB88-vdW and 0.16 (18%) in RPBE. On average rev-vdW-DF2 put the 7 from the gas 0.56 eV (77%) too low, the 5 splittings on the surface 0.29 eV (31%) too low and the 3 recombinations 0.28 eV (22%) too high. In rev-vdW-DF2, 29 differences between them of over 0.2 eV (0.87 on average) were 58% off, and 86% had the right sign. So rev-vdW-DF2 missed our pass mark (0.2 eV and 25%, with differences under 50% off and 85% right in sign). RPBE met it. Trends between faces are barely tested. No measured case had a halogen, a precursor or a large ligand, or was on Mo or a silicide.", "A random 162 steps were searched again on PET-MAD alone, about three times as hard and from another seed. In rev-vdW-DF2 its top was over 0.1 eV lower (about 14% of a typical barrier) in 24, and that much higher in 11. Only 10 of the lower ones were converged saddles that lead to the products, and those were at most 0.5 eV lower.", "As a test of the program alone, VASP made r²SCAN+rVV10 single points on the same structures for 1099 steps of smaller fragments without spin. Its barriers differed from our DFT code's by a mean 0.004 eV (0.6% of their mean size), and by at most 0.03."], "outcome": "The top is a saddle that was converged on DFT's forces, with a negative curvature along its mode. DFT relaxations from its two sides gave the structures before and after it. Those could stop at 0.05 eV/Å, so either may be a shelf and no true minimum.", "top_above_the_reactants_eV": {"rev-vdW-DF2": 0.27, "r²SCAN+rVV10": 0.26, "optB88-vdW": 0.41, "RPBE": 0.43, "range": "0.17 eV, 50% of their mean size (0.15 eV without RPBE)"}, "reaction_energy_eV": {"rev-vdW-DF2": -0.5, "r²SCAN+rVV10": -0.56, "optB88-vdW": -0.43, "RPBE": -0.35, "range": "0.21 eV, 46% of their mean size (0.13 eV without RPBE)", "signs": "agree"}, "rates": {"about": "By transition-state theory, at kT/h over the highest in free energy of the top and the two sides, with no tunnelling, diffusion or count of equivalent paths. Where two fragments meet, a constant is per site, and is to be multiplied by both coverages. The adsorbate's atoms vibrate harmonically on a rigid slab, with imaginary modes and those under 50 cm⁻¹ raised to that, which understates the entropy of what is loosely bound.", "°C": [200, 300, 400], "forward": {"rev-vdW-DF2_zero_point_change_to_the_top_eV": -0.13, "rev-vdW-DF2_prefactor_over_the_top_at_300_°C_per_s": "4.1e+12", "log10_rate_constant_per_s": {"rev-vdW-DF2": [11.2, 11.4, 11.6], "r²SCAN+rVV10": [11.2, 11.5, 11.7], "optB88-vdW": [9.7, 10.2, 10.6], "RPBE": [9.4, 10.0, 10.4], "range": [1.8, 1.5, 1.3], "range_without_RPBE": [1.5, 1.3, 1.1]}}, "backward": {"rev-vdW-DF2_zero_point_change_to_the_top_eV": -0.02, "rev-vdW-DF2_prefactor_over_the_top_at_300_°C_per_s": "6.1e+12", "log10_rate_constant_per_s": {"rev-vdW-DF2": [4.8, 6.3, 7.2], "r²SCAN+rVV10": [4.3, 5.8, 6.9], "optB88-vdW": [4.1, 5.6, 6.7], "RPBE": [4.7, 6.1, 7.1], "range": [0.7, 0.7, 0.5], "range_without_RPBE": [0.7, 0.7, 0.5]}}}, "in_rev-vdW-DF2": {"apart": {"CH2*": "C to 3 Mo", "CH*": "C to 4 Mo", "H*": "H to 2 Mo"}, "along_the_path": {"before": {"eV_against_the_top_on_the_structures_mesh": -0.15, "parting_C1–H2_Å": 1.16, "bonded": "C to 4 Mo; H to 1 Mo (×2)"}, "top": {"eV_against_the_top_on_the_structures_mesh": 0.0, "parting_C1–H2_Å": 1.43, "bonded": "C to 4 Mo; H to 2 Mo"}, "after": {"eV_against_the_top_on_the_structures_mesh": -0.82, "parting_C1–H2_Å": 3.17, "bonded": "C to 4 Mo; H to 2 Mo"}}, "at_the_top": {"bonds_to_the_slab_Å": {"C1–Mo(s)": [2.12, 2.27, 2.28, 2.29], "H2–Mo(s)": [1.94, 2.1]}, "own_bonds_Å": {"C1–H3": 1.11}, "bader_charge_e": -1.07, "bader_charges_e": {"C1": -0.96, "H2": -0.14, "H3": 0.04}, "work_function_eV": {"clean": 4.27, "with_it": 4.18}, "d_band_centre_of_the_bonded_atoms_when_clean_eV": -0.17, "largest_move_of_a_slab_atom_Å": 0.17, "wavenumbers_cm-1": "815i 333 382 460 532 680 857 1282 2905", "structure_Å": "C1 0.00 0.00 0.62; H2 -0.27 -1.39 0.43; H3 -0.34 -0.03 1.68; Mo(s) -0.73 -0.85 -1.37; Mo(s) 1.11 1.25 -0.69; Mo(s) -1.52 1.57 0.02; Mo(s) 1.79 -1.27 0.02"}}, "run_times": ["a search for a fragment's poses with the learned potential PET-MAD (87 atoms): 81 s on 16 vCPUs (AMD EPYC).", "a search for a step's saddles with the learned potential PET-MAD (87 atoms): 634 s on 16 vCPUs (Intel Xeon).", "rev-vdW-DF2 search for a saddle and its ends in our DFT code, with the learned potential PET-MAD choosing the steps (87 atoms): 1,268 s on 16 vCPUs (Intel Xeon).", "rev-vdW-DF2 relaxation of a slab in our DFT code (84 atoms): 71 s on 16 vCPUs (Intel Xeon).", "rev-vdW-DF2 single point on a slab in our DFT code, with a search for lower electronic states, 3 runs (84 to 87 atoms): 55 to 929 s each on 16 vCPUs (AMD EPYC, Intel Xeon).", "r²SCAN+rVV10 single point on a slab in our DFT code, with a search for lower electronic states, 2 runs (84 to 87 atoms): 183 to 475 s each on 16 vCPUs (AMD EPYC, Intel Xeon).", "optB88-vdW single point on a slab in our DFT code, with a search for lower electronic states, 2 runs (84 to 87 atoms): 81 to 187 s each on 16 vCPUs (Intel Xeon).", "RPBE single point on a slab in our DFT code, with a search for lower electronic states, 2 runs (84 to 87 atoms): 156 to 168 s each on 16 vCPUs (Intel Xeon).", "searches for saddles and their ends with a learned potential, and not DFT (87 atoms): 16 s on one shared H100.", "rev-vdW-DF2 force constants of an adsorbate by finite differences in our DFT code (87 atoms): 319 s on 16 vCPUs (AMD EPYC)."]}